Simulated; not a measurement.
{"formula": "Hg2SO4", "space_group": "P2/c", "property": "the formation energy and the cohesive energy", "method": {"name": "the RPA on formation and cohesion, starting from the crystal as relaxed in r²SCAN+rVV10", "program": "VASP 6.6.1", "as_run": ["VASP calculated the energy by the RPA, with exact exchange, on r²SCAN's orbitals, for the structure that r²SCAN+rVV10 relaxed, and moved no atom."], "by_quantity": ["formation energy, cohesive energy: RPA"], "in_general": "Exact exchange plus correlation in the random-phase approximation (RPA), on r²SCAN's orbitals, for the relaxed crystal, its elements and most free atoms, without vibrations. It takes metals and magnets. In our tests it missed 41 measured formation enthalpies by 0.05 eV per atom on average, and r²SCAN by 0.07. Twelve light insulators' cohesive energies were 0.1 to 0.4 eV per atom below the measurements in Goldzak et al. (2022). VASP gives the exchange and correlation energies. In a second check, our DFT code repeats them for the crystal and most elements, but no free atom. Our own scripts combine and extrapolate runs with several cutoffs, k-meshes, boxes and frozen cores.", "caveats": ["In our tests the RPA bound most nonmagnetic oxides and fluorides too weakly, usually by under 0.1 eV per atom, and at worst by about 0.2.", "The error is judged from the changes with the k-mesh and from tests against a second program. The cohesive energy's error also has an allowance for the free atoms, which is largest, and partly a guess, for an open d shell. Both errors leave out the RPA's own error.", "The RPA's orbitals, r²SCAN's and not PBEsol's, were chosen here partly because they matched measured energies and volumes slightly better, in tests that may have included this crystal."]}, "notes": ["VASP calculated the energy by the RPA, with exact exchange, on r²SCAN's orbitals, for the structure that r²SCAN+rVV10 relaxed, and moved no atom.", "The error is judged from the changes with the k-mesh and from tests against a second program. The cohesive energy's error also has an allowance for the free atoms, which is largest, and partly a guess, for an open d shell. Both errors leave out the RPA's own error. Between two forms of one formula the elements cancel, which usually leaves an error of 0.01 to 0.025 eV per atom. The calculations went as far as 16 k-points for Hg₂SO₄, with reduced cutoffs on the finest mesh."], "values": {"formation_energy_by_the_RPA_in_eV_per_atom": -1.03, "cohesive_energy_by_the_RPA_in_eV_per_atom": 2.93}, "structure": {"cell": {"a": 6.309, "b": 4.366, "c": 8.332, "beta": 92.38}, "sites": [["Hg", "4g", 0.3089, 0.061, 0.0267], ["S", "2e", 0, 0.4402, 0.25], ["O", "4g", 0.0025, 0.2343, 0.1043], ["O", "4g", 0.1961, 0.3811, 0.7595]], "relaxed_in": "r²SCAN+rVV10", "starting_structure": "a measured one from the Crystallography Open Database"}, "notes_on_the_results": {"notes": ["Formation energy by the RPA: −1.03 ± 0.03 eV per atom, from solid Hg (space group R-3m), orthorhombic S₈ (space group Fddd) and O₂ molecules, whose energies were found beforehand. That form of S is over our size limit for this set-up of the RPA, so its energy is taken as that of rhombohedral S₆ (space group R-3), less the 40 meV per atom by which r²SCAN+rVV10 puts that above it. Solid Hg and S are as r²SCAN+rVV10 relaxed them.", "r²SCAN+rVV10 itself gives a formation energy of −1.079 eV per atom. In our tests the RPA bound most nonmagnetic oxides and fluorides too weakly, usually by under 0.1 eV per atom, and at worst by about 0.2.", "Cohesive energy by the RPA: 2.93 ± 0.06 eV per atom, from free atoms, without zero-point motion. For comparison, it gives 0.40 for solid Hg, 2.73 for orthorhombic S₈ and 2.46 for O₂ molecules, in eV per atom.", "r²SCAN+rVV10 itself gives a cohesive energy of 3.36 eV per atom. On the same structure as the RPA, exact exchange alone gives 1.2 eV per atom."], "on_the_method": {"uncertainty_of_the_calculation": {"formation energy": "0.03 eV per atom", "cohesive energy": "0.06 eV per atom"}}}, "run_times": {"this_calculation": ["Choice of k-meshes: 3 s on 4 vCPUs (AMD EPYC).", "VASP, r²SCAN ground state, 4 runs (14 atoms): from 24 s (4 k-points) to 6.5 min (432 k-points) on 16 vCPUs, summing to 8.3 min.", "VASP, RPA@r²SCAN total energy with its ground state (14 atoms, 4 k-points, 540 eV cutoff, all bands, 360 eV response cutoff): 2.3 h on 32 vCPUs (AMD EPYC).", "VASP, RPA@r²SCAN total energy at reduced cutoffs with its ground state (14 atoms, 4 k-points, 400 eV cutoff, bands to 220 eV, 150 eV response cutoff): 4.6 min on 16 vCPUs (AMD EPYC).", "VASP, RPA@r²SCAN total energy at reduced cutoffs with its ground state, 2 runs (14 atoms, 400 eV cutoff, bands to 220 eV, 150 eV response cutoff): 8.7 min (8 k-points) and 50 min (16 k-points) on 32 vCPUs (AMD EPYC).", "Together these used 108 vCPU-hours."]}}